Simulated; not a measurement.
{"formula": "Li2Fe(HPO4)(PO4)", "space_group": "P2_1", "property": "relaxed structure and formation energy", "method": {"name": "r²SCAN+U (U = 2.5 eV on Fe)", "program": "dft", "known_error": "On oxides and halides with a U in our tests, it missed measured formation enthalpies by 0.03 eV per atom and volumes by 1% on average. Its competing phases and elements may have used any of our builds. Put on one zero, their energies agreed within 0.13 meV per atom in nine of ten, but about one magnetic run in fifty ended in another state."}, "notes": ["A learned potential took the relaxation's first steps, and DFT finished it. No distortion of lower symmetry was looked for, except any that an order of spins or orbitals brings, so the crystal may be unstable against one.", "The hull is built from a list of measured and predicted phases of these elements, in the same method. Most of those were relaxed by a learned potential and then loosely by DFT, which in a few left the potential's cell as it was.", "The energies of the metals with a U, and of O₂, F₂ and Cl₂, each have a shift that is fitted to measured formation enthalpies.", "A label such as Li1 counts that element's sites, in the structure's order.", "The formation energy is relative to bcc Li, Fe's fitted energy, H₂ molecules, black P (measured enthalpies usually start from red P or else from white P, which lies higher) and O₂'s fitted energy.", "Our list of phases has no other structure of this formula, so none was compared.", "The relaxed crystal is itself among the listed phases, one from the Materials Project.", "In our tests on oxides, the gap in r²SCAN with a U missed measured ones by 0.5 eV on average, and was about as often too wide as too narrow.", "r²SCAN+U can choose the wrong magnetic order, or give one to a crystal that really has none."], "values": {"formation_energy_eV_per_atom": -2.299, "energy_above_hull_meV_per_atom": 0, "band_gap_eV": 2.77, "gap_is_direct": false, "least_direct_gap_eV": 2.81, "density_g_per_cm3": 3.08, "volume_Å3_per_atom": 10.03, "magnetic_order": "antiferromagnetic", "kind_of_order_is_decided_in_this_method": true, "net_moment_μB_per_formula_unit": 0.0, "dimensions_of_bonding": 3, "is_polar": true, "nearest_neighbours_Å": {"H–O": 1.04, "P–O": 1.53, "Li–O": 1.93, "Fe–O": 1.96}, "neighbours": {"Li1": "5 O (4 at 1.93 to 2.00 and 1 at 2.40 Å)", "Li2": "5 O at 1.94 to 2.29 Å", "Fe": "6 O at 1.96 to 2.08 Å [FeO₆ octahedron, angles 83 to 97°]", "H": "1 O at 1.04 Å, facing 1 O at 1.45 Å (O–H···O 175°)", "P1 and P2": "4 O at 1.53 to 1.58 Å", "O1": "1 H at 1.45 Å (bonded to another atom), 1 P at 1.53 Å and 2 Li at 1.93 and 2.29 Å", "O2, O3, O4, O5, O6 and O7": "1 P at 1.53 to 1.54 Å, 1 Li at 1.94 to 2.05 Å and 1 Fe at 1.96 to 2.08 Å", "O8": "1 H at 1.04 Å, 1 P at 1.58 Å and 2 Li at 1.99 and 2.40 Å"}, "shortest_distances_of_other_pairs_Å": {"Li–Fe": 2.96, "Li–Li": 3.18}, "lowest_mixture_of_other_formulas": [{"formula": "LiFeP2O7", "space_group": "P2_1", "share_of_atoms": 0.393, "formation_energy_eV_per_atom": -2.387, "structure_is_from": "the Materials Project"}, {"formula": "LiFe(PO4)(OH)", "space_group": "P-1", "share_of_atoms": 0.321, "formation_energy_eV_per_atom": -2.139, "structure_is_from": "the Materials Project"}, {"formula": "Li3PO4", "space_group": "Pmn2_1", "share_of_atoms": 0.143, "formation_energy_eV_per_atom": -2.662, "structure_is_from": "the Materials Project"}, {"formula": "LiH2PO4", "space_group": "Pna2_1", "share_of_atoms": 0.143, "formation_energy_eV_per_atom": -2.031, "structure_is_from": "the Materials Project"}], "energy_above_that_mixture_meV_per_atom": -3}, "structure": {"cell": {"a": 4.824, "b": 8, "c": 7.506, "beta": 104.22}, "sites": [["Li", "2a", 0.1299, 0, 0.0914], ["Li", "2a", 0.3542, 0.2644, 0.4101], ["Fe", "2a", 0.2481, 0.6322, 0.2549], ["H", "2a", 0.2822, 0.6473, 0.7641], ["P", "2a", 0.1188, 0.98, 0.4821], ["P", "2a", 0.3833, 0.2893, 0.0113], ["O", "2a", 0.0005, 0.5738, 0.6981], ["O", "2a", 0.1048, 0.4557, 0.4046], ["O", "2a", 0.1391, 0.1766, 0.91], ["O", "2a", 0.2364, 0.8094, 0.4403], ["O", "2a", 0.2662, 0.4554, 0.0614], ["O", "2a", 0.3659, 0.0873, 0.5945], ["O", "2a", 0.39, 0.8113, 0.0971], ["O", "2a", 0.4885, 0.6966, 0.8012]], "relaxed_in": "r²SCAN+U (U = 2.5 eV on Fe)", "before_relaxation": {"source": "a calculated one from the Materials Project", "space_group": "P2_1", "cell": {"a": 4.869, "b": 8.114, "c": 7.593, "beta": 104.32}, "sites": [["Li", "2a", 0.1327, 0, 0.0928], ["Li", "2a", 0.3544, 0.268, 0.409], ["Fe", "2a", 0.2489, 0.6334, 0.2546], ["H", "2a", 0.282, 0.6448, 0.7628], ["P", "2a", 0.1188, 0.9818, 0.4813], ["P", "2a", 0.3818, 0.2888, 0.0124], ["O", "2a", 0.0062, 0.5749, 0.6983], ["O", "2a", 0.0994, 0.4584, 0.4022], ["O", "2a", 0.135, 0.1787, 0.9104], ["O", "2a", 0.2353, 0.8125, 0.4378], ["O", "2a", 0.2691, 0.4544, 0.0645], ["O", "2a", 0.3682, 0.0886, 0.5909], ["O", "2a", 0.3933, 0.8099, 0.0971], ["O", "2a", 0.4918, 0.6938, 0.8025]]}}, "notes_on_the_results": {"notes": ["Through its 5 O, each Li shares edges with 1 Li, 1 Fe and 1 P, and corners with 1 Fe and 3 P. Through its 6 O, Fe shares edges with 2 Li, and corners with 2 Li and 6 P. Through its 4 O, each P shares an edge with 1 Li, and corners with 3 Li and 3 Fe.", "Occupations of the d shells' natural orbitals, out of 1 for each spin, with U = 2.5 eV on Fe: Fe, majority 1.00 × 2, 0.99 × 3 and minority 0.22, 0.21, 0.10, 0.09, 0.07.", "The band gap is indirect, from the zone-boundary point k = (0, 0.5, 0) to the zone-boundary point k = (0.5, 0.5, −0.5). The least direct gap lies at the zone-boundary point k = (0, 0.5, 0). Here k is in the reciprocal axes of the conventional cell."]}, "run_times": {"relaxation_and_ground_state": ["The learned potential PET-OMat, first guess at the structure, which DFT may not use (28 atoms): 9 s on 4 vCPUs (Intel Xeon).", "r²SCAN+U single point, 5 runs (28 atoms): from 17 s (45 k-points, light settings) to 2.7 min (144 k-points, spin-polarised) on 4 vCPUs, summing to 6.0 min.", "r²SCAN+U single point, 13 runs (spin-polarised, light settings): from 13 s (28 atoms, 40 k-points) to 34 s (56 atoms, 3×3×3 k-mesh) on 16 vCPUs (Intel Xeon), summing to 4.6 min.", "r²SCAN+U relaxation (28 atoms, 45 k-points, spin-polarised, 8 steps): 1.9 min on 4 vCPUs (Intel Xeon 6975P-C).", "r²SCAN+U single point with band energies, 2 runs (28 atoms, 144 k-points, spin-polarised): 5 s (bands at 52 k-points) and 6 s (bands at 154 k-points) on one H100 GPU.", "Together these used 1.8 vCPU-hours and 11 s of an H100."]}}